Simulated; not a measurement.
{"formula": "KDyS2", "space_group": "R-3m", "property": "point defect", "of": {"defect": "Mg on Dy's site"}, "method": {"name": "r²SCAN+rVV10 supercell at one k-point, searched from several starting structures in PBEsol, corrected for its size, and set against HSE06's band edges", "program": "VASP 6.6.1, with our DFT code for the band edges and the permittivity, and pydefect 0.10.1 for the correction", "known_error": "Twenty-four acceptors' levels were 0.26 eV from measured ones on average, and mostly too deep, and localised holes were up to 0.8 eV too deep; formation energies were 0.5 eV off for Schottky and Frenkel pairs, nearly all in halides, and a like calculation of neutral oxygen vacancies was 0.8 eV off."}, "notes": ["Charges from +1 to −1 were calculated, in a supercell of 48 atoms whose images lie 11.1 Å apart. There, at one mean-value k-point, away from Γ, VASP relaxed nine defect structures with PBEsol, and then, with r²SCAN+rVV10, the best at each charge that the defect held. A relaxation stops, often at its first step in the second functional, once it is predicted to gain under 4 meV more in the first or 8 meV in the second, and that gain is counted. One that runs out of steps may have up to 50 meV left. The size correction (after Kumagai and Oba) uses a static permittivity of 6.9 to 13.2 by axis.", "The remaining notes are on the crystal's structure and ground state.", "Dy is calculated as trivalent, with its 4f electrons held in the core, so their moment and levels are left out. Its PAW file is pslibrary's, regenerated with an added f projector that was set by agreement with VASP.", "The gap in r²SCAN+rVV10 is usually too narrow, but the 4f levels that are left out, above all Pr's and Tb's, can really lie inside a wide gap, and make the real one narrower still."], "caution": "Some of these results are doubtful; see the notes after them.", "structure": {"cell": {"a": 4.016, "c": 21.791}, "sites": [["K", "3a", 0, 0, 0], ["Dy", "3b", 0, 0, 0.5], ["S", "6c", 0, 0, 0.2347]], "relaxed_in": "r²SCAN+rVV10", "starting_structure": "a measured one from the Crystallography Open Database"}, "values": {"host_band_gap_eV": 3.22, "stable_charges": [1, 0, -1], "transition_levels": [{"charges": "+1/0", "above_valence_band_eV": null, "below_conduction_band_eV": null}, {"charges": "0/-1", "above_valence_band_eV": 0.59, "below_conduction_band_eV": 2.62, "kind": "hole localised at the defect"}], "formation_energy_with_fermi_level_at_valence_band_top_eV": {"+1": 0.97, "0": 1.2, "-1": 1.79}, "formation_energy_with_fermi_level_in_mid_gap_eV": 0.18, "growth_for_these_energies": {"favours_the_defect": "most", "chemical_potentials_from_elements_at_0_K_eV": {"Mg": -3.08, "Dy": -6.23}, "in_equilibrium_with": ["solid K₂S₃ from the Materials Project", "solid MgS from the Materials Project", "solid K₂MgS₂ (structure by analogy)"]}, "unpaired_electrons_outside_4f_shells": {"+1": 0, "0": 1, "-1": 0}, "capture_of_a_carrier": {"charge_before": 0, "captures": "electron", "zero_phonon_line_eV": 2.62, "relaxation_energy_eV": 0.82, "mean_phonon_energy_meV": 26, "huang_rhys_factor": 32.0, "classical_barrier_to_nonradiative_capture_eV": 1.0, "emission_peak_if_radiative_eV": 1.81, "emission_width_at_300_K_eV": 0.5}}, "ground_state": {"method": "r²SCAN+rVV10", "program": "our DFT code", "energy_above_hull_meV_per_atom": 0, "magnetic_order_without_4f_moments": "none"}, "notes_on_the_results": {"notes": ["Aligned by the mean electrostatic potential, HSE06's valence-band top lies 0.36 eV below r²SCAN+rVV10's, and its conduction-band bottom 0.22 eV above r²SCAN+rVV10's, whose gap is 2.64 eV with the supercell's settings. The 4f electrons of Dy are held in the core, so any band edge, level or trapping that they would bring is left out. Unless it is said below, a deep level stays put while those edges move, so its depth changes by that edge's shift.", "The level (+1/0) isn't settled, since if the localised hole comes out too deep, it comes out too near the valence band. The crossing (+1/−1) doesn't depend on that, and lies 0.41 eV above the valence-band top. At the level (0/−1) the hole is localised on a pair of S that were 3.72 Å apart. Its energy is taken from the orbital that it empties, in the distorted cell with that orbital filled, since r²SCAN would spread it out, and moves with the valence-band top from r²SCAN to HSE06.", "At a charge of −1, it has 6 S at 2.71 to 2.74 Å, where Dy had 6 S at 2.75 Å. At a charge of +1, it has 6 S at 2.47 to 2.80 Å, where Dy had 6 S at 2.75 Å, and lies 0.5 Å off the site, and 2 S atoms have moved 0.8 Å towards the defect's site, and two S have formed a bond of 2.16 Å. At a charge of 0 the defect has the localised hole. It is shared by two S, which close from 3.72 to 3.24 Å and hold 38% of its orbital each.", "At a charge of 0 the defect can capture an electron from the conduction-band bottom, which frees 2.62 eV. The atoms then move, by 3.7 amu^½ Å in mass-weighted distance, and give 0.82 eV to phonons, so the emission peaks at 1.81 eV. Of that relaxation, 0.22 eV is the correction for the cell's size, mostly for the ions' polarisation beyond it. The motion and its forces are only those within the cell. By the forces that set off that motion, the phonons' mean energy is 26 meV, and so the Huang–Rhys factor is 32. That makes the band 0.34 eV wide at half its height in the cold, and 0.50 eV at 300 K. The two states' parabolas cross 1.0 eV up, which is the classical barrier to capture without light. Any error in HSE06's gap passes into these energies. Stiff modes rule the phonons' mean energy, so the Huang–Rhys factor is a lower bound. In our tests in GaN, this method's emission peaks were 0.15 to 0.9 eV too low.", "These numbers aren't settled, and are only for information. Counted from the valence-band top, the runs put the level (+1/0) at 0.22 eV.", "With the Fermi level less than 1.43 eV below the conduction-band bottom its energy is below zero, so it would form until it had pushed the Fermi level back.", "The charge 0 is stable by only 0.19 eV, which is within this method's error, so it may not be stable at all. This Mg has no valence electron left to give once the defect's charge is −1, so at +1 the further holes are on the host's atoms. Only the nearest neighbours are listed, so longer bonds may be left out. HSE06 often makes so wide a gap too narrow, by a few tenths of an eV or, in the widest, by over 2 eV, so levels may lie further from one edge or both than is given, and one just inside the true gap may be missed. The edges' error also passes into the formation energies of charged states, and of those with a shallow or localised carrier.", "The remaining notes are on the crystal's structure and ground state.", "Learned potentials relaxed some other structures of this formula and put them higher, and DFT didn't calculate them, so one may still be lower."]}, "run_times": {"this_property": ["Our DFT code, r²SCAN single point, 2 runs (4 atoms): 6 s (108 k-points) and 8 s (400 k-points) on 4 vCPUs (AMD EPYC).", "Our DFT code, r²SCAN single point with band energies, 3 runs (4 atoms): from 6 s (108 k-points, bands at 8 k-points) to 8 s (108 k-points, bands at 68 k-points) on 4 vCPUs (AMD EPYC), summing to 20 s.", "Our DFT code, HSE06 single point (4 atoms, 108 k-points): 11 s on 16 vCPUs (AMD EPYC).", "Our DFT code, r²SCAN DFPT Γ-point phonons, permittivity and Born charges with their ground state (4 atoms, 108 k-points, 256-point k-mesh for the field's response in a reduced basis, 400-point k-mesh for the sum of the electric susceptibility): 2.8 min on 4 vCPUs (AMD EPYC).", "pydefect, finite-size charge corrections, 12 runs: 2 to 4 s each on 4 vCPUs (AMD EPYC), summing to 28 s.", "Its runs, timed or not, include those on the perfect crystal, and any on an element, but not those behind its hull of competing phases."]}}